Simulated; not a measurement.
{"formula": "Rb2Au2PaTe4", "space_group": "C2/m", "property": "effective masses", "method": {"name": "r²SCAN+rVV10 without spin–orbit coupling or phonons, as the bare bands' conductivity masses, averaged over each edge's carriers at 300 K", "program": "The DFT code and BoltzTraP2 26.3.1"}, "notes": ["A carrier's mass is the harmonic mean over directions.", "The distance to the next band is the least at one k-point, among the states within 0.1 eV of the edge.", "The moments are held in their order, which a real crystal may have lost at 300 K. Another order, even of nearly the same energy, can halve or double a heavy mass.", "Values are capped at 50 mₑ. A heavier mass is only rough, and the interpolation's noise can make it far too light.", "In reality an actinide's 5f bands are much changed by spin–orbit coupling and by correlation, which are left out, so the figures for any edge that is made of them are only a rough guide.", "The remaining notes are on the crystal's structure and ground state.", "Few compounds of Pa have been made, so a missing competing phase is likelier than usual.", "A partly filled 5f shell has several states in r²SCAN, and a calculation can end in one that is up to 0.1 eV per atom above the lowest, with another gap and another ranking of the magnetic orders.", "Spin–orbit coupling, which is left out, splits the 5f bands of protactinium, and may change the band gap markedly.", "With moments on an open 5f shell, the gap in r²SCAN+rVV10 was typically one to two thirds of HSE06's in our tests, both without spin–orbit coupling, which may narrow them.", "r²SCAN+rVV10 can choose the wrong magnetic order, or give one to a crystal that really has none."], "caution": "Some of these results are doubtful; see the notes after them.", "structure": {"cell": {"a": 17.81, "b": 4.586, "c": 8.172, "beta": 112.03}, "sites": [["Rb", "4i", 0.1422, 0, 0.5966], ["Au", "4i", 0.3682, 0, 0.78], ["Pa", "2a", 0, 0, 0], ["Te", "4i", 0.1936, 0, 0.1526], ["Te", "4i", 0.4841, 0, 0.2472]], "relaxed_in": "r²SCAN+rVV10", "starting_structure": "a calculated one from the Alexandria database"}, "values": {"electron_mass_mₑ": 20, "electron_masses_by_direction_mₑ": {"along b": 7.7, "at 5° from c": "over 50", "at 5° from the normal to the bc plane": "over 50"}, "electron_density_of_states_mass_mₑ": 11, "effective_density_of_conduction_states_at_300_K_per_cm3": 9.7e+20, "distance_to_the_next_conduction_band_of_its_spin_eV": 0.11, "hole_mass_mₑ": 7.0, "hole_masses_by_direction_mₑ": {"along b": 2.3, "at 3° from the normal to the bc plane": "over 50", "at 3° from c": "over 50"}, "hole_density_of_states_mass_mₑ": 7.1, "effective_density_of_valence_states_at_300_K_per_cm3": 4.8e+20, "distance_to_the_next_valence_band_of_its_spin_eV": 0.98}, "ground_state": {"method": "r²SCAN+rVV10", "program": "dft", "energy_above_hull_meV_per_atom": 23, "magnetic_order": "antiferromagnetic", "kind_of_order_is_decided_in_this_method": false}, "notes_on_the_results": {"notes": ["Electrons: 7.72 mₑ along b, 74 at 5° from c and 220 at 5° from the normal to the bc plane, with a harmonic mean of 20.3. Their density-of-states mass, with all bands and valleys, is 11.5 mₑ. At the edge's own wavevector, the next band of its spin lies 0.16 eV higher. Among the states within 0.1 eV of the edge, that vertical distance falls to about 0.11 eV.", "Holes: 2.34 mₑ along b, 5400 at 3° from the normal to the bc plane and 9700 at 3° from c, with a harmonic mean of 7.01. Their density-of-states mass, with all bands and valleys, is 7.13 mₑ. At the edge's own wavevector, the next band of its spin lies 1.33 eV lower. Among the states within 0.1 eV of the edge, that vertical distance falls to about 0.98 eV.", "The gap of these bands, 0.59 eV, is well under HSE06's, 1.34, so their edges may be other states than the real ones, or have other shapes.", "The magnetic cell is twice as large as the crystal's primitive cell. That folds the bands, so the next band can be the same one, brought from another wavevector.", "The remaining notes are on the crystal's structure and ground state.", "The ground state's moments on protactinium are the spins alone, without the orbital moments that spin–orbit coupling brings. The real moments on protactinium, and their order, may be quite different, or they may vanish.", "The magnetic order is undecided, since the lowest states are too close to rank with confidence."], "on_the_method": {"known_error": "We have no test on magnets or on bands as narrow as its electrons' and holes', whose masses depend strongly on the functional, and whose real carriers often hop as small polarons."}}, "run_times": {"this_property": ["r²SCAN+rVV10 single point with band energies, 5 runs (18 atoms, 180 k-points, spin-polarised): from 3.5 min (bands at 36 k-points) to 13 min (bands at 320 k-points) on 16 vCPUs, summing to 46 min.", "BoltzTraP2, band interpolation and Boltzmann transport (18 atoms, 8 bands, 139 irreducible k-points): 3 s on 4 vCPUs (Intel Xeon).", "Together these used 12 vCPU-hours."]}}